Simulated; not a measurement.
{"formula": "UHg2", "space_group": "P6/mmm", "property": "electric field gradients and quadrupole couplings", "method": {"name": "r²SCAN", "program": "dft", "known_error": "These runs use the DFT code's usual PAW data, as the ground state did."}, "notes": ["The gradients are for atoms at rest. Vzz is the tensor's principal value of largest size. A coupling is the size of eQVzz/h, for the isotope's tabulated quadrupole moment Q (Stone, IAEA, INDC(NDS)-0833, 2021).", "Spin–orbit coupling is left out, which can move the gradients at and beside U and Hg. In our tests it moved some heavy elements' by next to nothing, and Bi's in Bi₂Se₃ by over half.", "We haven't compared a gradient at Hg with measurement, so the known error doesn't cover it.", "The gradients are those of the magnetic state, whose order, uneven filling of the orbitals or slight distortion can give a site a gradient or an asymmetry that the structure's symmetry forbids. Where it makes a site's atoms differ, the largest is given. An NQR line leaves out the hyperfine field of that order, which would split it.", "The remaining notes are on the crystal's structure and ground state.", "A partly filled 5f shell has several states in r²SCAN, and a calculation can end in one that is up to 0.1 eV per atom above the lowest, with another gap and another ranking of the magnetic orders. In our tests, r²SCAN's volumes for metals with moments on uranium ran from 4% too small to 7% too large.", "DFT can miss strong correlation in the 5f bands of uranium, so the real states at the Fermi level may be quite different.", "r²SCAN can give a metal moments that are too large, or that the real one lacks, and can choose the wrong order."], "caution": "The crystal's structure or ground state is in some doubt; see the notes after the results.", "structure": {"cell": {"a": 5.084, "c": 3.196}, "sites": [["U", "1a", 0, 0, 0], ["Hg", "2d", "1/3", "2/3", 0.5]], "relaxed_in": "r²SCAN", "starting_structure": "a measured one from the Crystallography Open Database"}, "values": {"sites": {"U": {"Vzz_1e21_V_per_m2": null}, "Hg": {"Vzz_1e21_V_per_m2": 19.8, "asymmetry": 0.07, "Vzz_axis": "along c (towards a neighbouring Hg)", "isotope": "201Hg", "quadrupole_coupling_size_MHz": 185, "highest_NQR_line_MHz": 92.7}}}, "ground_state": {"method": "r²SCAN", "program": "dft", "energy_above_hull_meV_per_atom": 0, "magnetic_order": "antiferromagnetic"}, "notes_on_the_results": {"notes": ["In 10²¹ V/m², Vzz comes out as +26.9 (asymmetry 0.00) at U. That isn't given as a value, since the f shell may be partly filled, and this calculation can't be relied on for which of its orbitals are filled.", "Among the atoms of Hg, Vzz lies along 2 different directions.", "The remaining notes are on the crystal's structure and ground state.", "The ground state's moments on uranium are the spins alone, without the orbital moments that spin–orbit coupling brings. The real moments on uranium, and their order, may be quite different, and in many such metals they vanish.", "In its magnetic order, a distortion strains the crystal by up to 0.8%, which is averaged out in the structure that is given."]}, "run_times": {"this_property": ["r²SCAN single point with electric field gradients (12 atoms, 720 k-points, spin-polarised): 2.3 min on 16 vCPUs (Intel Xeon).", "r²SCAN single point with electric field gradients on a coarser k-mesh as a check (12 atoms, 300 k-points, spin-polarised): 2.4 min on 16 vCPUs (Intel Xeon).", "Together these used 75 vCPU-minutes."]}}